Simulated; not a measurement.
{"formula": "VPd5", "space_group": "Cmmm", "property": "magnetic ground state among collinear orders", "method": {"name": "r²SCAN", "program": "dft", "known_error": "On metals of V to Ni other than oxides and halides in our tests, it told rightly whether a magnet has a net moment or is an antiferromagnet in 82 of 96, made strong magnets' net moments 14% too large on average, and gave moments to 13 of 22 that have no magnetic order. Its competing phases and elements may have used one too. Put on one zero, their energies agreed within 0.13 meV per atom in nine of ten, but about one magnetic run in fifty ended in another state."}, "notes": ["The moments are spins alone, and a site's is that within a sphere whose radius is about 0.4 of its atom's shortest bond.", "r²SCAN can give a metal moments that are too large, or that the real one lacks, and can choose the wrong order."], "caution": "Some of these results are doubtful; see the notes after them.", "structure": {"cell": {"a": 3.878, "b": 11.662, "c": 3.89}, "sites": [["V", "2a", 0, 0, 0], ["Pd", "2c", 0.5, 0, 0.5], ["Pd", "4i", 0, 0.3388, 0], ["Pd", "4j", 0, 0.1638, 0.5]], "relaxed_in": "r²SCAN", "starting_structure": "a calculated one, made by putting other elements into a structure from the Materials Project or the Crystallography Open Database and relaxing it with the learned potential PET-OMat"}, "values": {"magnetic_order": "antiferromagnetic", "kind_of_order_is_decided_in_this_method": true, "net_moment_μB_per_formula_unit": 0.0, "site_moments_μB": {"V": [1.59, -1.59]}, "list_of_orders": [{"order": "the ground state's order (spins opposed in all of the V–V pairs at 3.89 Å and half at 6.14 Å)", "energy_meV_per_magnetic_atom": -15.6}, {"order": "parallel spins", "energy_meV_per_magnetic_atom": 0}, {"order": "spins opposed in none of the V–V pairs at 3.89 Å and all at 6.14 Å", "energy_meV_per_magnetic_atom": 16.1}, {"order": "spins opposed in half of the V–V pairs at 3.89 Å and half at 6.14 Å", "energy_meV_per_magnetic_atom": 33}]}, "ground_state": {"method": "r²SCAN", "program": "dft", "energy_above_hull_meV_per_atom": 0}, "notes_on_the_results": {"notes": ["By their coarse meshes of k-points, the list's energies can be several meV off.", "Spins are opposed in all of the V–V pairs at 3.88 Å and in none at 5.49 Å. The spins form alternating (111) layers, 2.7 Å apart.", "This is the lowest state found from seven collinear starts. The list's distances and energies, per V, are from rougher runs with fewer k-points, on the structure relaxed from parallel spins. With the two compared states relaxed and with the full k-points, this state lies 15.5 meV per V below parallel spins. The list leaves out further states, from +33 up."]}}